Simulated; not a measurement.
{"formula": "La3Sc7Pt4", "space_group": "C2/m", "property": "Bader charges", "method": {"name": "r²SCAN, with Bader's analysis of the density", "program": "our DFT code", "known_error": "In our tests on over 100 crystals, our DFT code's and VASP's mean charges of an element differed by 0.01 e in the median, and by about 0.3 e at most, in perchlorates, where our DFT code's match a calculation with all the electrons."}, "notes": ["Sites are numbered by element in the order of the structure's list, and are given only where an element's atoms differ by 0.05 e or more.", "A Bader charge is not an oxidation state: in a salt it's usually smaller, and in an alloy it also counts how the atoms share the space.", "Our own script averages the atoms' charges, and gives any maximum of the density on a bond between two like atoms of a non-metal or metalloid to those atoms.", "Electrons between the atoms, as in an electride, count as an atom's unless the density has a maximum there.", "The values leave out spin–orbit coupling."], "values": {"mean_charges_e": {"La": 1.05, "Sc": 1.12, "Pt": -2.76}, "charges_of_unlike_sites_e": {"La1": 1.48, "La2": 0.84, "Sc1": 0.45, "Sc2": 1.19, "Sc3": 1.44, "Sc4": 1.08, "Pt1": -2.88, "Pt2": -2.64}, "mean_basin_volumes_Å3": {"La": 25.7, "Sc": 15.0, "Pt": 36.9}}, "structure": {"cell": {"a": 16.966, "b": 4.645, "c": 10.422, "beta": 126.66}, "sites": [["La", "2a", 0, 0, 0], ["La", "4i", 0.3114, 0, 0.3122], ["Sc", "2c", 0, 0, 0.5], ["Sc", "4i", 0.1652, 0, 0.4235], ["Sc", "4i", 0.3033, 0, 0.9629], ["Sc", "4i", 0.492, 0, 0.7079], ["Pt", "4i", 0.1089, 0, 0.8465], ["Pt", "4i", 0.3357, 0, 0.7211]], "relaxed_in": "r²SCAN", "starting_structure": "a calculated one from the Alexandria database"}, "ground_state": {"method": "r²SCAN", "program": "our DFT code", "energy_above_hull_meV_per_atom": 80, "magnetic_order": "none"}, "run_times": {"this_property": ["Our DFT code, r²SCAN single point with Bader charges (14 atoms, 288 k-points): 41 s on 16 vCPUs (Intel Xeon)."]}}